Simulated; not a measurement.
{"material": "FeSn with Au on 4 of 12 Fe sites and Zn on 1 of 12 Sn sites", "family": "alloyed compounds of solder joints and wire bonds", "design": {"compound": "FeSn", "pad_additive": "Au", "pad_percent": 30, "solder_additive": "Zn", "solder_percent": 10}, "formula": "Fe8Au4Sn11Zn", "started_from": "a measured structure of the plain compound (Physica B and C (Netherland) 138, 55, 1986; Crystallography Open Database 1523159)", "space_group_of_that_start": "P6/mmm", "method": "r²SCAN, at 0 K, with the cell and atoms relaxed and without spin–orbit coupling", "check_against_measurements": {"summary": "For plain compounds the change of volume passed its check against diffraction, where differences between two missed by 1.6 percentage points (root mean square, 106 crystals), or 2.1 for those of Fe and Co (19). So did an additive's effect on it in alloys without Fe or Co, missing by 0.8 in 10 series. The heat was compared with calorimetry on 52 crystals, and on 11 additions, whose effects it missed by 3.7 kJ for each mole of atoms, against a bar of 2.5, and the energy above rivals is unchecked.", "properties": {"change of volume": {"bar": "missed, with an error in an additive's effect of 1.01 percentage points in alloys with Fe or Co, the only ones that missed, against a bar of 1 and 1.7 for predicting no change", "least_change_taken_as_resolved": "2.2 percentage points"}, "heat of reaction": {"bar": "missed, with an error in a change of 11 kJ for each mole of atoms, against a bar of 8 and 27 for predicting no change", "least_change_taken_as_resolved": "11.1 kJ/mol of atoms"}}}, "warnings": "The compound is in the lowest of the ordered structures that were tried, which isn't always the one that is known, and it may form only when hot or under pressure. Most measured compounds of Cu, Ni, Fe and Co give out more heat than is calculated, so a positive heat needn't mean that one doesn't form. The rivals are the elements and a list of binary compounds, calculated in the same way, with no solid solutions or ternary compounds. Phonons aren't tested.", "volume_change_on_forming_from_the_solid_elements_percent": -1.82, "heat_of_formation_kJ_per_mole_of_atoms": 4.52, "energy_above_its_rivals_kJ_per_mole_of_atoms": 13.06, "rivals_lowest_mixture_by_shares_of_the_atoms": {"Fe": 0.333, "Sn": 0.153, "AuSn2": 0.458, "AuZn3": 0.056}, "largest_move_of_an_atom_on_relaxing_angstrom": 0.82, "largest_strain_of_the_cells_shape_percent": 0.2, "passes_the_test_of_stability": false, "test_of_stability": "On relaxing, no atom moves by over 0.6 Å and the cell's shape strains by at most 12%. The crystal also lies at most 5 kJ for each mole of atoms above its rivals, or, if the compound without additives already lies above its own rivals, at most 5 kJ more than that.", "volume_cubic_angstrom_per_atom": 19.713, "density_g_per_cm3": 9.146, "structure_before_relaxing": {"cell_angstrom": [[5.2959, -4.4801, 0.0], [5.2959, 4.4801, 0.0], [-5.2959, 0.0, 9.1728]], "symbols": ["Fe", "Au", "Fe", "Sn", "Sn", "Sn", "Fe", "Au", "Fe", "Sn", "Sn", "Sn", "Fe", "Au", "Fe", "Sn", "Sn", "Sn", "Fe", "Au", "Fe", "Sn", "Sn", "Zn"], "fractional_positions": [[0.75, 0.25, 0.0], [0.5, 0.0, 0.75], [0.25, 0.75, 0.75], [0.5, -0.0, 0.0], [0.08333, 0.08333, 0.66667], [0.41667, 0.41667, 0.83333], [0.25, 0.75, 0.0], [0.0, 0.5, 0.75], [0.75, 0.25, 0.75], [0.0, 0.5, 0.0], [0.58333, 0.58333, 0.66667], [0.91667, 0.91667, 0.83333], [0.25, 0.75, 0.5], [-0.0, 0.5, 0.25], [0.75, 0.25, 0.25], [-0.0, 0.5, 0.5], [0.58333, 0.58333, 0.16667], [0.91667, 0.91667, 0.33333], [0.75, 0.25, 0.5], [0.5, -0.0, 0.25], [0.25, 0.75, 0.25], [0.5, -0.0, 0.5], [0.08333, 0.08333, 0.16667], [0.41667, 0.41667, 0.33333]]}, "structure_after_relaxing": {"cell_angstrom": [[5.4445, -4.5968, 0.0026], [5.4445, 4.5968, 0.0026], [-5.4392, 0.0, 9.4495]], "symbols": ["Fe", "Au", "Fe", "Sn", "Sn", "Sn", "Fe", "Au", "Fe", "Sn", "Sn", "Sn", "Fe", "Au", "Fe", "Sn", "Sn", "Sn", "Fe", "Au", "Fe", "Sn", "Sn", "Zn"], "fractional_positions": [[0.74898, 0.25215, 0.00055], [0.54191, -0.04562, 0.74956], [0.24964, 0.74773, 0.74898], [0.58935, -0.08798, 0.00221], [0.09632, 0.09632, 0.67138], [0.40698, 0.40698, 0.8302], [0.25215, 0.74898, 0.00055], [-0.04562, 0.54191, 0.74956], [0.74773, 0.24964, 0.74898], [-0.08798, 0.58935, 0.00221], [0.51014, 0.51014, 0.62203], [0.97711, 0.97711, 0.86402], [0.24958, 0.74965, 0.49855], [-0.00662, 0.51531, 0.25169], [0.75058, 0.25162, 0.25183], [-0.09178, 0.58551, 0.49663], [0.5219, 0.5219, 0.14395], [0.96639, 0.96639, 0.3577], [0.74965, 0.24958, 0.49855], [0.51531, -0.00662, 0.25169], [0.25162, 0.75058, 0.25183], [0.58551, -0.09178, 0.49663], [0.09939, 0.09939, 0.17597], [0.42173, 0.42173, 0.3347]]}, "additives_sites": "One ordered arrangement, the lowest that the learned potential PET-MAD found on relaxing candidates. It also gave the starting volume.", "moments_from_a_parallel_start_bohr_magnetons": [2.82, -0.01, 2.84, -0.06, -0.05, -0.05, 2.82, -0.01, 2.84, -0.06, -0.04, -0.04, 2.81, 0.01, 2.79, -0.06, -0.05, -0.04, 2.81, 0.01, 2.79, -0.06, -0.02, -0.06], "run_times": ["search of arrangements with the learned potential PET-MAD, 2 runs (24 atoms): 74 to 75 s each on 16 vCPUs (Intel Xeon).", "r²SCAN relaxation of the cell, 2 runs (24 atoms): 1,333 to 4,879 s each on 16 vCPUs (AMD EPYC).", "r²SCAN relaxation of the cell, 3 runs (24 atoms): 749 to 4,838 s each on 60 vCPUs (AMD EPYC)."]}